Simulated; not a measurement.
{"formula": "Ba2CaF8", "space_group": "C2/m", "property": "plasma frequency and Fermi velocity", "method": {"name": "r²SCAN", "program": "The DFT code and BoltzTraP2 26.3.1", "known_error": "In our tests on 28 metals, its plasma frequencies missed the measured ones by 13% in the median and were mostly too high, most of all in the magnets Fe and FeSn, at 1.7 and 2.6 times the measured."}, "notes": ["BoltzTraP2 interpolated the bands from 814 irreducible k-points. The sums over the Fermi surface are at 300 K, without spin–orbit coupling. The plasma frequency is Drude's, unscreened. All electrons are taken to have one mean free path λ, which isn't calculated. Correlations that make electrons heavier are left out.", "These are the figures of the magnetic order that is given, and can change much with that order.", "The remaining notes are on the crystal's structure and ground state.", "The crystal's structure is within 0.1 Å of space group Immm.", "r²SCAN can give a metal moments that are too large, or that the real one lacks, and can choose the wrong order."], "caution": "Some of these results are doubtful; see the notes after them.", "structure": {"cell": {"a": 18.562, "b": 4.295, "c": 4.681, "beta": 104.55}, "sites": [["Ba", "4i", 0.3303, 0, 0.3297], ["Ca", "2a", 0, 0, 0], ["F", "4i", 0.1083, 0, 0.3585], ["F", "4i", 0.1092, 0, 0.8649], ["F", "4i", 0.2633, 0, 0.7629], ["F", "4i", 0.4996, 0, 0.2341]], "relaxed_in": "r²SCAN", "starting_structure": "a calculated one from the Alexandria database"}, "values": {"plasma_frequency_eV": 2.28, "rms_fermi_velocity_1e5_m_per_s": 5.29, "resistivity_times_mean_free_path_1e-16_ohm_m2": 49.8, "lowest_plasma_frequency_eV": 0.06, "highest_plasma_frequency_eV": 3.95, "resistivity_times_mean_free_path_along_best_axis_1e-16_ohm_m2": 16.6, "resistivity_times_mean_free_path_along_worst_axis_1e-16_ohm_m2": null, "spin_polarisation_of_current_percent": -100}, "ground_state": {"method": "r²SCAN", "program": "dft", "energy_above_hull_meV_per_atom": 77, "magnetic_order": "ferromagnetic", "kind_of_order_is_decided_in_this_method": false}, "notes_on_the_results": {"notes": ["The plasma frequency is 3.95 eV along c, 0.08 along b and 0.06 normal to the bc plane, with a root mean square of 2.28.", "The resistivity times λ is 16.6 × 10⁻¹⁶ Ω m² along c, 37000 along b and 79000 normal to the bc plane, with a harmonic mean of 49.8. A product of over 999 isn't given as a value, since it is only rough, and the k-mesh's noise can make it far too low.", "The mean plasma frequency is 0.00 eV for the majority spin and 2.28 eV for the minority spin, which add in squares. In these sums the two spins have 0.00 and 0.12 states per eV and atom. With one relaxation time, the current's spin polarisation is 100%, in favour of the minority spin.", "A plasma frequency under 0.2 eV may be mostly the k-mesh's noise.", "Its free electrons move almost only along one direction. Such a metal often opens a gap by a Peierls distortion, which needs a larger cell or less symmetry than the relaxation allows.", "The remaining notes are on the crystal's structure and ground state.", "The magnetic order is undecided, since the lowest states are too close to rank with confidence.", "The crystal's carriers and moments are those of holes in its anions' p bands. A functional without exact exchange spreads such holes too far, and so can a hybrid on the same symmetric structure. A real crystal would probably trap them, on single anions or in bonds between two, and not be a magnetic metal."]}, "run_times": {"this_property": ["r²SCAN single point with band energies, 6 runs (11 atoms, 512 k-points, spin-polarised): from 28 s (bands at 112 k-points) to 46 s (bands at 320 k-points) on 16 vCPUs (AMD EPYC), summing to 3.5 min.", "BoltzTraP2, band interpolation and Boltzmann transport, 3 runs (11 atoms, 3 bands): from 3 s (112 irreducible k-points) to 4 s (814 irreducible k-points) on 4 vCPUs (AMD EPYC), summing to 10 s.", "Together these used 57 vCPU-minutes."]}}